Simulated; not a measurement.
{"formula": "CsBePuS3", "space_group": "P2_1/m", "property": "magnetic ground state among collinear orders", "method": {"name": "r²SCAN+rVV10", "program": "dft", "known_error": "On compounds of Ce, Yb and the actinides in our tests, it told rightly whether a magnet has a net moment or is an antiferromagnet in 29 of 41, and gave moments to 30 of 43 that have no magnetic order."}, "notes": ["The moments are spins alone, and a site's is that within a sphere whose radius is about 0.4 of its atom's shortest bond.", "A label such as S2 counts that element's sites, in the structure's order.", "The values with spin–orbit coupling rest on a further run, with no atom moved and the spins started along c. All the others leave it out. A small change in an actinide's spin doesn't show that the coupling matters little.", "A partly filled 5f shell has several states in r²SCAN, and a calculation can end in one that is up to 0.1 eV per atom above the lowest, with another gap and another ranking of the magnetic orders.", "The moments on plutonium are the spins alone, without the orbital moment, which opposes the spin and is usually as large or larger. The real moments on plutonium, and their order, may be quite different, or they may vanish. With five 5f electrons plutonium's real moment is about 1 μB at most, and with six it is zero, so a larger spin here doesn't mean a larger real moment.", "r²SCAN puts the filled 5f levels of plutonium too high and the empty ones too low, so the real gap may be much wider than r²SCAN's.", "With spin–orbit coupling a gap in r²SCAN+rVV10 is usually too narrow, so it needn't be nearer the real one than the gap without."], "caution": "Some of these results are doubtful; see the notes after them.", "structure": {"cell": {"a": 9.35, "b": 3.936, "c": 9.59, "beta": 110.1}, "sites": [["Cs", "2e", 0.2404, 0.25, 0.2051], ["Be", "2e", 0.6073, 0.25, 0.0719], ["Pu", "2e", 0.152, 0.25, 0.6686], ["S", "2e", 0.4666, 0.25, 0.8483], ["S", "2e", 0.8384, 0.25, 0.1219], ["S", "2e", 0.8392, 0.25, 0.5297]], "relaxed_in": "r²SCAN+rVV10", "starting_structure": "a calculated one from the Alexandria database"}, "values": {"magnetic_order": "ferromagnetic", "kind_of_order_is_decided_in_this_method": false, "net_moment_μB_per_formula_unit": 5.0, "magnetisation_T": 0.35, "site_moments_μB": {"Pu": 4.71, "S2": -0.03, "S3": -0.07}, "with_spin_orbit": {"sizes_of_spin_moments_μB": {"Pu": 4.53}, "net_spin_moment_μB_per_formula_unit": 4.85}, "without_it_on_the_same_k_points": {"sizes_of_spin_moments_μB": {"Pu": 4.71}, "net_spin_moment_μB_per_formula_unit": 5.0}, "list_of_orders": [{"order": "spins opposed in none of the Pu–Pu pairs at 3.94 Å, none at 4.01 Å, none at 7.63 Å and all at 8.05 Å", "energy_meV_per_magnetic_atom": -0.1}, {"order": "parallel spins", "energy_meV_per_magnetic_atom": 0}, {"order": "spins opposed in none of the Pu–Pu pairs at 3.94 Å, none at 4.01 Å, all at 7.63 Å and all at 8.05 Å", "energy_meV_per_magnetic_atom": 0.0}, {"order": "spins opposed in none of the Pu–Pu pairs at 3.94 Å, none at 4.01 Å, all at 7.63 Å and none at 8.05 Å", "energy_meV_per_magnetic_atom": 0.3}, {"order": "spins opposed in all of the Pu–Pu pairs at 3.94 Å, half at 4.01 Å, half at 7.63 Å and half at 8.05 Å", "energy_meV_per_magnetic_atom": 17.1}]}, "ground_state": {"method": "r²SCAN+rVV10", "program": "dft", "energy_above_hull_meV_per_atom": 60}, "notes_on_the_results": {"notes": ["By their coarse meshes of k-points, the list's energies can be several meV off.", "The magnetic order is undecided, since the lowest states are too close to rank with confidence. One of them has opposed spins and no net moment, and the values are for another.", "This is the lowest state found from ten collinear starts. The list's distances and energies, per Pu, are from rougher runs with fewer k-points, on the structure relaxed from parallel spins. With the full k-points, and relaxed only where that promised a gain, the best other state lies within 0.1 meV per Pu of it. The list leaves out further states, from +4.1 up."]}}